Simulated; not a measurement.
{"formula": "BaBe2(PO4)2", "space_group": "P-3m1", "property": "orbital make-up of the electronic states", "method": {"name": "r²SCAN, with Löwdin's projections of the states", "program": "our DFT code", "known_error": "In our tests on 61 crystals, our DFT code and VASP agreed within 0.05 eV on a centre and 1 point on a share nine times in ten, but another choice of orbitals often changes a share by 10 to 60% of itself, and typically moves a centre by 0.1 eV, or by 0.3 for an early metal's d and 0.7 for a metal's p."}, "notes": ["Our DFT code projects the states on free atoms' orbitals, made orthogonal by Löwdin's method, and our own script averages over energy, so counts and shares are approximate.", "A shell's centre is the mean energy of the middle 80% of its filled states, over all its element's atoms, and its marks are the means around their 10% and 90% points. Its count includes its share of the bonds, so a formally empty shell has one too.", "What a shell has below the lowest energy that is counted, as in the 2s bands of N, O and F, is left out, so its count can be short.", "Energies are from the valence-band top, and states are counted down to −12 eV, or −17 for Ba 5p. A shell may have gaps between its marks, so its centre is a mean and needn't be a level. Weight in a distant band can pull a mark far out, and the centre too.", "The shares of the highest filled and the lowest empty state are means over any states that are degenerate with them. Those within 0.3 eV can differ, since a flatter band nearby can outweigh that state.", "The empty d shell of Ba is projected on for the shares, and not for the counts.", "The d shell of Ba is wide enough to take in part of the neighbours' states, so its weight in the filled states can be too high.", "These states are calculated without spin–orbit coupling, which would split Ba 5p.", "The remaining notes are on the crystal's structure and ground state.", "The gap in r²SCAN is typically 20 to 30% too narrow, by our tests."], "caution": "Some of these results are doubtful; see the notes after them.", "values": {"filled_shells": {"Ba 5p": {"electrons_per_atom": 5.9, "centre_eV": -10.54, "lower_mark_eV": -10.7, "upper_mark_eV": -9.9}, "P 3p": {"electrons_per_atom": 1.1, "centre_eV": -5.25, "lower_mark_eV": -6.6, "upper_mark_eV": -2.7}, "O 2p": {"electrons_per_atom": 5.1, "centre_eV": -2.84, "lower_mark_eV": -6.7, "upper_mark_eV": -0.6}}, "shares_within_0.3_eV_of_the_valence_band_top_percent": {"O 2p": 99, "the rest": 1}, "shares_within_0.3_eV_of_the_conduction_band_bottom_percent": {"Ba 5d": 39, "O 2p": 4, "P 3p": 1, "the rest": 56}, "shares_of_the_highest_filled_state_percent": {"O 2p": 99, "the rest": 1}, "shares_of_the_lowest_empty_state_percent": {"Ba 5d": 34, "O 2p": 3, "P 3p": 1, "the rest": 63}}, "structure": {"cell": {"a": 5.061, "c": 7.429}, "sites": [["Ba", "1a", 0, 0, 0], ["Be", "2d", "1/3", "2/3", 0.2981], ["P", "2d", "1/3", "2/3", 0.7098], ["O", "2d", "1/3", "2/3", 0.5085], ["O", "6i", 0.496, 0.504, 0.7893]], "relaxed_in": "r²SCAN", "starting_structure": "a calculated one from the Materials Project"}, "ground_state": {"method": "r²SCAN", "program": "our DFT code", "energy_above_hull_meV_per_atom": 0, "magnetic_order": "none"}, "notes_on_the_results": {"notes": ["The highest energy at which Ba 5p holds most of the states is −10.44 eV, and the next band begins 1.25 eV above that.", "The rest of the states lies in shells that aren't named, such as most elements' outer s, or in no orbital, as between the atoms. At the conduction-band bottom it is so large that the named shells are a poor description. Most metals' empty p shells aren't projected on, so their neighbours' counts and shares take in part of that weight."]}, "run_times": {"this_property": ["Our DFT code, r²SCAN single point with density of states, 2 runs (13 atoms, 144 k-points, 1,352-point k-mesh for the density of states): 9 s each on 16 vCPUs (Intel Xeon).", "Of these, the runs added for the analysis of the shells (methods run: r²SCAN) used 2.4 vCPU-minutes.", "Of these, the runs added for the analysis of the band edges (methods run: r²SCAN) used 2.4 vCPU-minutes.", "A calculation may also rest on runs that weren't added for it."]}}